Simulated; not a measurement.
{"step": "Ga–H → H in one of that atom's back bonds, in a cell of charge −1", "site": "a dangling bond on Ga, backed by two As and one O", "place": "0.5 Å into the In₀.₅Ga₀.₅As from interface 2, the lower cation-terminated (001) face of In₀.₅Ga₀.₅As under Al₂O₃", "stack": "Al₂O₃ on cation-terminated In₀.₅Ga₀.₅As(001)", "series": ["H that leaves one passivated site, to end in a back bond (at H122, a dangling bond on Ga, backed by two As and one O) in a stack of Al₂O₃ on cation-terminated In₀.₅Ga₀.₅As(001), by the charge", "the step X–H → H in one of that atom's back bonds, in a cell of charge −1 (X is the site's own atom), at the dangling bonds in a stack of Al₂O₃ on cation-terminated In₀.₅Ga₀.₅As(001)"], "model": "The clean cell has 262 atoms and is 11.8 × 11.7 Å in the plane. It repeats 19 Å of In₀.₅Ga₀.₅As and 13 Å of amorphous Al₂O₃, with no vacuum. The cell is a periodic stack of 19 Å of In₀.₅Ga₀.₅As(001), at its own r²SCAN lattice in the plane, and 13 Å of amorphous Al₂O₃, of about 3.2 g/cm³. The alloy is ordered, with In and Ga in alternate planes that are normal to the interface. The channel's two faces have 19 In–O, 14 Ga–O and 2 Ga–H bonds. The film has just enough oxygen to close every shell. The learned potentials NEP89 and PET-MAD melted the film and cooled it over about 140 ps, with restraints that kept the faces' chosen bonds, the layers and a small dipole, and kept it from crystallising. It was chosen from several such quenches for a clean gap and a weak field in the channel, in r²SCAN. r²SCAN made and undid 12 defects in it, to let it settle, and relaxed its atoms and its period. A real interface has many local structures, and this is only one model. The disorder of so small a cell leaves a built-in field of about 0.5 V/nm in the film, in HSE06, which shifts its levels with depth.", "method": "Plane-wave PAW DFT in our DFT code, with waves that fade out about a cutoff of 510 eV and end at 561, the one k-point (¼, ¼, ¼) and 0.01 eV of Gaussian smearing. A model of springs sketched routes for this step, with its possible partners and the sides from which they meet. A learned potential followed those, and proposed 2 routes. The meta-GGA r²SCAN took a single point at each one's top, and relaxed the ends of each, with all atoms free in a fixed lattice. It ran a climbing-image nudged elastic band of five inner images on 1 of them. The screened hybrid HSE06 then relaxed that route's ends and band again. The values in the double range-separated hybrid HISS are single points on HSE06's structures. A charge's periodic images are removed by this study's own solution of Komsa and Pasquarello's model for layered dielectrics. A band edge is the bulk's in the same functional, lined up by the potential in its layer. Every functional's start, top and end were solved with a search for lower electronic states. This is one step at one site of one model, and another mechanism can be lower. The energies have no vibrations, tunnelling or temperature.", "known_errors": "Against 10 measured activation energies of H₂'s reaction with dangling bonds and of the H's loss, with zero-point terms, HSE06 was 0.35 eV off on average (16% of their size). That missed our marks, but beat predicting no change between like cases. The others' mean misses were: HISS 0.36 eV (17%), r²SCAN 0.39 eV (18%). At the Si and Ge of a channel, its barriers counted from H₂ in the gas were on average 0.33 eV too low (21%), and its energies to free an H atom 0.48 eV too high (18%). Some of the measured barriers count from H₂ dissolved in the oxide, which could move that first error by 0.1 eV (6%) either way. Those are all in Si, SiGe, SiC or SiO₂, and no other material's, passivant's or step's energy was checked. This stack's HSE06 barrier for holes from In₀.₅Ga₀.₅As into amorphous Al₂O₃, as a mean over its interfaces, is 0.50 eV (19%) under one laboratory's measurement. This stack's HSE06 barrier for electrons from the valence edge of In₀.₅Ga₀.₅As into amorphous Al₂O₃, as a mean over its interfaces, is 0.08 eV (2%) under the median of 2 laboratories' measurements. In 162 cases drawn at random, a wider search from another seed found a top over 0.1 eV lower in r²SCAN for 11, by up to 1.05 eV (65% of its barrier). In 124 cases, VASP's r²SCAN barrier on the same structures differed by 0.01 eV on average (0.9%).", "notes": ["In HSE06 and r²SCAN H263 ends on As10 alone, and not midway in a bond."], "conventions": "The reaction energy is the end's less the start's. Each is this route's own local minimum, with the reactants or the products side by side, and their lowest form can lie well under it. Atoms keep their numbers in the clean stack, but for added ones and the site's own H, which follow those, and z runs across the layers. Each near atom is given in one periodic image, so a bond may cross the cell's edge. An IAO charge is an atom's charge in our DFT code's intrinsic atomic orbitals. This thin cell's gap is wider than the bulk's, so it can hold a carrier on atoms that it would leave in a thick layer.", "bonds_in_HSE06": {"broken": ["Ga2–As9", "Ga2–As10", "Ga2–H263"], "formed": ["As10–H263", "O118–Al225"]}, "barrier_eV": {"HSE06": 1.34, "HISS": 1.52, "r²SCAN": 1.26}, "reverse_barrier_eV": {"HSE06": 0.46, "HISS": 0.48, "r²SCAN": 0.42}, "reaction_energy_eV": {"HSE06": 0.87, "HISS": 1.03, "r²SCAN": 0.85}, "eV over the neutral passivated site alone and an electron at the conduction edge of In₀.₅Ga₀.₅As": {"start": {"HSE06": 0.82, "HISS": 0.75, "r²SCAN": 0.86}, "top": {"HSE06": 2.16, "HISS": 2.27, "r²SCAN": 2.12}, "end": {"HSE06": 1.7, "HISS": 1.79, "r²SCAN": 1.71}}, "agreement_of_the_functionals": {"spread_of_the_barrier": "0.26 eV, or 19% of HSE06's barrier", "all_give_the_reaction_energy_one_sign": true}, "paths": {"HSE06": {"distance_along_it_angstrom": [0.0, 0.94, 1.76, 2.8, 3.62, 4.54, 5.31], "uncorrected_energy_eV": [0.0, 0.3, 0.72, 1.37, 1.12, 0.96, 0.89], "lengths_angstrom": {"Ga2–As9": [2.49, 2.47, 2.47, 2.69, 2.98, 3.6, 4.06], "Ga2–As10": [2.54, 2.81, 3.37, 3.46, 3.6, 3.55, 3.62], "Ga2–H263": [1.57, 1.55, 1.52, 1.73, 2.14, 2.52, 2.85], "As10–H263": [3.17, 2.91, 2.58, 1.79, 1.53, 1.52, 1.53], "O118–Al225": [3.25, 3.13, 3.03, 2.95, 2.86, 2.63, 2.13]}}, "r²SCAN": {"distance_along_it_angstrom": [0.0, 0.82, 1.81, 2.74, 3.58, 4.55, 5.25], "uncorrected_energy_eV": [0.0, 0.2, 0.78, 1.3, 1.09, 0.94, 0.86], "lengths_angstrom": {"Ga2–As9": [2.49, 2.48, 2.47, 2.66, 2.97, 3.64, 4.07], "Ga2–As10": [2.53, 2.7, 3.39, 3.45, 3.59, 3.58, 3.66], "Ga2–H263": [1.57, 1.55, 1.52, 1.71, 2.11, 2.54, 2.86], "As10–H263": [3.17, 2.98, 2.51, 1.81, 1.54, 1.52, 1.52], "O118–Al225": [3.24, 3.14, 3.02, 2.96, 2.85, 2.61, 2.14]}}}, "hydrogen's_vibrations_in_r²SCAN": {"moving_atoms_with_all_others_held": ["H263"], "harmonic_modes_per_cm": {"start": [536, 696, 1835], "top": ["197i", 686, 1098], "end": [529, 589, 2048]}, "zero_point_energy_to_add_eV": {"barrier": {"H": -0.08, "D": -0.056}, "reverse_barrier": {"H": -0.086, "D": -0.061}, "reaction_energy": {"H": 0.006, "D": 0.004}}}, "rates": {"about": "Estimates as (kT/h) exp(−barrier/kT), with any zero-point term above, and with no entropy or tunnelling. They are for atoms that already lie as at that end, so the supply of a reactant isn't in them. A barrier under 0.15 eV has none, nor has a path with no top between its ends, or an end that is held or that lies over a dip. The isotope ratio is from the harmonic partition functions of the modes above. An error of 0.1 eV is a factor of 18 at 125 °C, and of 6 at 400 °C.", "forward at 125 °C": {"log10_per_second": {"HSE06": -3.0, "HISS": -5.3, "r²SCAN": -2.0}, "spread_in_decades": 3.3, "rate_over_that_with_D_for_every_moving_H": 2.2}, "forward at 400 °C": {"log10_per_second": {"HSE06": 3.7, "HISS": 2.4, "r²SCAN": 4.3}, "spread_in_decades": 1.9, "rate_over_that_with_D_for_every_moving_H": 1.7}, "reverse at 125 °C": {"log10_per_second": {"HSE06": 8.2, "HISS": 7.9, "r²SCAN": 8.7}, "spread_in_decades": 0.8, "rate_over_that_with_D_for_every_moving_H": 2.3}, "reverse at 400 °C": {"log10_per_second": {"HSE06": 10.3, "HISS": 10.2, "r²SCAN": 10.6}, "spread_in_decades": 0.4, "rate_over_that_with_D_for_every_moving_H": 1.8}}, "electrons_in_HSE06": {"gap of In₀.₅Ga₀.₅As, eV": 0.52, "start": {"iao_charges": {"H263": -0.15, "Ga2": 0.45, "As10": -0.22}, "hirshfeld_spins": {"In7": 0.3, "As10": 0.11, "As15": 0.09, "O117": 0.08}, "localised orbitals over the valence edge of In₀.₅Ga₀.₅As": [{"eV": 1.02, "spin": "up", "filling": 1.0, "largest_shares": {"In7": 0.27, "As10": 0.11, "As15": 0.09, "O117": 0.08}}]}, "top": {"iao_charges": {"H263": -0.01, "Ga2": 0.47, "As10": -0.24}, "hirshfeld_spins": {"In7": 0.28, "As10": 0.1, "As15": 0.08, "O117": 0.08}, "localised orbitals over the valence edge of In₀.₅Ga₀.₅As": [{"eV": 0.72, "spin": "down", "filling": 1.0, "largest_shares": {"As10": 0.21, "Ga2": 0.19, "H263": 0.12, "As9": 0.08}}, {"eV": 1.19, "spin": "up", "filling": 1.0, "largest_shares": {"In7": 0.25, "As10": 0.09, "As15": 0.08, "O117": 0.08}}]}, "end": {"iao_charges": {"H263": 0.02, "Ga2": 0.46, "As10": -0.11}, "hirshfeld_spins": {"In7": 0.3, "As15": 0.09, "O117": 0.08, "As10": 0.08}, "localised orbitals over the valence edge of In₀.₅Ga₀.₅As": [{"eV": -0.4, "spin": "down", "filling": 1.0, "largest_shares": {"Ga2": 0.15, "As9": 0.12, "As10": 0.06, "As16": 0.05}}, {"eV": 1.04, "spin": "up", "filling": 1.0, "largest_shares": {"In7": 0.27, "As15": 0.1, "As10": 0.08, "O117": 0.08}}]}}, "ends_in_HSE06": {"start": [{"atom": "H263", "bonds_angstrom": {"Ga2": 1.575}}, {"atom": "Ga2", "bonds_angstrom": {"H263": 1.575, "O118": 1.867, "As9": 2.493, "As10": 2.538}, "bond_angles_degrees": [96.4, 98.1, 110.6, 111.4, 119.9, 120.9]}, {"atom": "As10", "bonds_angstrom": {"Ga20": 2.445, "Ga2": 2.538, "In21": 2.63, "In7": 2.855}, "bond_angles_degrees": [86.5, 103.2, 107.3, 108.3, 112.4, 133.6]}], "end": [{"atom": "H263", "bonds_angstrom": {"As10": 1.526}}, {"atom": "Ga2", "bonds_angstrom": {"O118": 1.936}}, {"atom": "As10", "bonds_angstrom": {"H263": 1.526, "Ga20": 2.486, "In21": 2.609, "In7": 2.836}, "bond_angles_degrees": [91.6, 95.5, 97.0, 107.9, 112.7, 141.6]}]}, "near_atoms_in_HSE06_angstrom": {"start": {"H263": [-0.03, -1.37, -1.12], "Ga2": [-1.07, -0.69, -0.14], "As10": [0.55, 0.81, 1.11], "O118": [-2.68, -0.02, -0.81], "As9": [-2.09, -2.39, 1.37], "In7": [2.86, 1.45, -0.44], "Ga20": [-0.74, 2.03, 2.8], "In21": [2.14, -0.71, 2.55], "O121": [-2.4, -2.55, -1.98], "O127": [2.05, 2.41, -2.13], "O249": [-1.0, -0.87, -3.68], "O153": [2.2, -0.09, -3.45], "As11": [-2.24, 3.44, 1.4], "Al258": [-1.04, -2.72, -3.13], "O262": [0.79, -2.59, -3.42], "Al142": [0.75, -1.01, -4.15], "Al206": [1.51, 1.64, -3.74], "Al197": [-3.48, -1.15, -1.86], "O254": [0.05, 2.89, -3.49], "In17": [-3.7, -0.83, 2.68], "In5": [2.43, -4.02, -0.01], "O183": [-2.2, 1.78, -3.89], "O205": [0.43, 0.69, -4.96], "Al148": [-1.49, 0.43, -4.84], "In1": [-3.27, -3.96, -0.41], "O236": [-0.4, -4.53, -2.76], "Al225": [-3.86, 1.53, -3.41]}, "top, those over 0.1 Å from the start": {"H263": [0.0, 0.0, 0.0], "Ga2": [-1.36, -0.72, -0.79], "As10": [0.91, 0.9, 1.25], "O118": [-3.04, 0.14, -0.99], "As9": [-2.0, -2.34, 1.26], "In7": [2.97, 1.56, -0.46], "In21": [2.27, -0.76, 2.67], "O121": [-2.32, -2.27, -1.95], "As11": [-2.21, 3.35, 1.36], "Al197": [-3.73, -1.13, -1.97], "In1": [-3.36, -4.05, -0.25]}, "end, those over 0.1 Å from the start": {"H263": [0.0, -0.19, 0.85], "Ga2": [-1.1, 0.59, -1.65], "As10": [0.92, 0.93, 1.34], "O118": [-3.03, 0.47, -1.55], "As9": [-1.83, -2.23, 1.17], "In7": [2.98, 1.53, -0.52], "In21": [2.33, -0.75, 2.75], "O121": [-2.42, -2.38, -1.99], "Al197": [-3.66, -1.11, -2.04], "In17": [-3.56, -0.92, 2.59], "In1": [-3.22, -3.89, -0.36], "Al225": [-3.88, 1.43, -3.25]}}, "run_times": ["r²SCAN relaxation in our DFT code (262 atoms): 176 s on 16 vCPUs (AMD EPYC).", "r²SCAN single point with a search for lower states in our DFT code, 4 runs (262 atoms): 114 to 453 s each on 32 vCPUs (AMD EPYC, Intel Xeon).", "sketches of the reaction's routes from a model of springs: 5 s on 2 vCPUs (AMD EPYC).", "searches for saddles and their ends with a learned potential, and not DFT (262 atoms): 19 s on one shared H100.", "r²SCAN single point in our DFT code, 2 runs (262 atoms): 137 to 322 s each on 16 vCPUs (AMD EPYC 9755, AMD EPYC 9R45).", "r²SCAN relaxation of a reaction's end in our DFT code, 4 runs (262 atoms): 632 to 752 s each on 16 vCPUs (AMD EPYC, Intel Xeon).", "r²SCAN elastic band in our DFT code (262 atoms): 3,004 s on 32 vCPUs (AMD EPYC).", "HSE06 relaxation in our DFT code (262 atoms): 330 s on 32 vCPUs (AMD EPYC).", "HSE06 single point with a search for lower states in our DFT code (262 atoms): 55 s on one H200.", "HSE06 relaxation of a reaction's end in our DFT code, 2 runs (262 atoms): 521 to 723 s each on 32 vCPUs (AMD EPYC, Intel Xeon).", "HSE06 elastic band in our DFT code (262 atoms): 348 s on one H100.", "HSE06 single point with a search for lower states in our DFT code, 3 runs (262 atoms): 89 to 109 s each on one H100.", "HISS single point with a search for lower states in our DFT code, 4 runs (262 atoms): 74 to 125 s each on one H100.", "r²SCAN displacements of hydrogen in our DFT code, 3 runs (262 atoms): 590 to 871 s each on 16 vCPUs (AMD EPYC)."]}